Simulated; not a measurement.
{"formula": "LiOH·H2O", "space_group": "C2/m", "property": "Seebeck coefficient against doping and temperature", "of": {"carriers": "holes"}, "method": {"name": "Boltzmann equation at a constant relaxation time, on r²SCAN's bands with spin–orbit coupling and without rVV10", "program": "The DFT code and BoltzTraP2 26.3.1", "known_error": "In our only tests with gaps over 1 eV in r²SCAN, on three oxides and TiCoSb, whose gaps reach 2.2 eV, it fell short of all 14 measured coefficients, typically by a third."}, "notes": ["BoltzTraP2 interpolated the bands from 399 k-points that symmetry leaves distinct, and misses further points near the edges by about 1 meV.", "Each mass is that of one parabolic band with as many holes and the same conductivity or Seebeck coefficient.", "The values without an axis are for grains of all orientations side by side. In so low a symmetry the axes are the conductivity's principal ones, which are found anew at each doping and temperature.", "While one sign of carrier conducts, the coefficient depends on how the relaxation time changes with energy, and not on its length. The second set of values has scattering in proportion to the density of states, which in doped crystals missed measurements by more, nearly always falling short, and sometimes had the wrong sign.", "Doping only moves the Fermi level in the static crystal's bands, which is crude at 10²¹ per cm³. Phonon drag and polarons are left out, and whether the crystal can be so doped or so heated isn't calculated.", "The remaining notes are on the crystal's structure and ground state.", "The gap in r²SCAN+rVV10 is typically 20 to 30% too narrow, by our tests."], "caution": "Some of these results are doubtful; see the notes after them.", "structure": {"cell": {"a": 7.25, "b": 8.208, "c": 3.127, "beta": 109.18}, "sites": [["Li", "4g", 0, 0.1524, 0], ["O", "4h", 0, 0.2934, 0.5], ["O", "4i", 0.2158, 0, 0.0976], ["H", "4i", 0.2396, 0, 0.8108], ["H", "8j", 0.1127, 0.3686, 0.6457]], "relaxed_in": "r²SCAN+rVV10", "starting_structure": "a measured one from the Crystallography Open Database"}, "values": {"net_doping_per_cm3": [1e+18, 1e+19, 1e+20, 1e+21], "seebeck_coefficient_microvolt_per_K": {"300 K": [758, 560, 365, 194], "600 K": [848, 650, 452, 256], "900 K": [883, 685, 486, 288]}, "seebeck_coefficient_with_scattering_by_density_of_states_microvolt_per_K": {"300 K": [649, 451, 259, 109], "600 K": [778, 580, 384, 200], "900 K": [840, 641, 444, 251]}, "seebeck_coefficient_by_axis_microvolt_per_K": {"best conducting": {"300 K": [770, 572, 377, 200], "600 K": [849, 650, 452, 255], "900 K": [881, 683, 485, 286]}, "second": {"300 K": [749, 551, 357, 191], "600 K": [851, 652, 454, 260], "900 K": [885, 687, 489, 291]}, "third": {"300 K": [720, 522, 327, 155], "600 K": [820, 622, 424, 232], "900 K": [878, 680, 482, 287]}}, "conductivity_over_relaxation_time_1e18_per_ohm_m_s": {"300 K": [0.0064, 0.064, 0.64, 6.2], "600 K": [0.0054, 0.054, 0.54, 5.3], "900 K": [0.0045, 0.045, 0.45, 4.4]}, "conductivity_over_relaxation_time_by_axis_1e18_per_ohm_m_s": {"best conducting": {"300 K": [0.0098, 0.098, 0.98, 10], "600 K": [0.0087, 0.087, 0.87, 8.5], "900 K": [0.0072, 0.072, 0.72, 7.0]}, "second": {"300 K": [0.0082, 0.082, 0.81, 7.5], "600 K": [0.0068, 0.068, 0.68, 6.6], "900 K": [0.0057, 0.057, 0.57, 5.6]}, "third": {"300 K": [0.0013, 0.013, 0.13, 1.1], "600 K": [0.00083, 0.0083, 0.082, 0.75], "900 K": [0.00064, 0.0063, 0.063, 0.6]}}, "fermi_level_below_the_valence_band_top_eV": {"300 K": [-0.15, -0.09, -0.03, 0.04], "600 K": [-0.38, -0.26, -0.14, -0.01], "900 K": [-0.62, -0.44, -0.27, -0.08]}, "conductivity_mass_in_electron_masses": {"300 K": [4.4, 4.4, 4.4, 4.6], "600 K": [5.2, 5.2, 5.2, 5.3], "900 K": [6.2, 6.2, 6.3, 6.4]}, "seebeck_mass_in_electron_masses": {"300 K": [7.7, 7.8, 7.9, 9.1], "600 K": [7.8, 7.8, 7.8, 7.7], "900 K": [6.8, 6.8, 6.8, 6.7]}, "highest_power_factor_over_relaxation_time_1e10_W_per_m_K2_s": {"300 K": 23, "600 K": 35, "900 K": 37}, "doping_at_that_power_factor_per_cm3": {"300 K": 1e+21, "600 K": 1e+21, "900 K": 1e+21}, "seebeck_coefficient_at_that_power_factor_microvolt_per_K": {"300 K": 194, "600 K": 256, "900 K": 288}, "gap_of_these_bands_eV": 5.56}, "ground_state": {"method": "r²SCAN+rVV10", "program": "dft", "energy_above_hull_meV_per_atom": 0, "magnetic_order": "none"}, "notes_on_the_results": {"notes": ["The bands have a gap of 5.56 eV, against a gap of 5.56 eV without spin–orbit coupling.", "Within 0.3 eV of their top, the valence bands have maxima at the zone-boundary point k = (1, 0, −0.5) (one valley) and at the zone-boundary point k = (1, 0, −0.5) (one valley, 0.19 eV lower). Here k is in the reciprocal axes of the conventional cell. Valleys with a barrier of under 15 meV between them count as one.", "The highest power factor is sought among the dopings of 10¹⁷ to 10²¹ per cm³ that give the coefficient the carriers' own sign, and leave the Fermi level within 0.5 eV of the gap. At 300, 600 and 900 K it is still rising at one of those limits.", "The remaining notes are on the crystal's structure and ground state.", "Learned potentials relaxed some other structures of this formula and put them higher, and DFT didn't calculate them, so one may still be lower."]}, "run_times": {"this_property": ["r²SCAN single point, 2 runs (12 atoms): 5 s (112 k-points) and 10 s (432 k-points) on 4 vCPUs (AMD EPYC).", "r²SCAN single point with band energies (12 atoms, 112 k-points, bands at 209 k-points): 7 s on 16 vCPUs (AMD EPYC).", "r²SCAN single point with band energies (12 atoms, 112 k-points, bands at 20 k-points): 6 s on 4 vCPUs (AMD EPYC).", "r²SCAN+SOC single point with band energies, 3 runs (12 atoms, 112 k-points): from 7 s (bands at 128 k-points) to 9 s (bands at 265 k-points) on 16 vCPUs (AMD EPYC), summing to 23 s.", "BoltzTraP2, band interpolation and Boltzmann transport (12 atoms, 7 bands, 399 irreducible k-points): 7 s on 4 vCPUs (AMD EPYC).", "BoltzTraP2, band interpolation and search for valleys (12 atoms, 7 bands, 399 irreducible k-points): 5 s on 4 vCPUs (AMD EPYC).", "Together these used 10 vCPU-minutes."]}}